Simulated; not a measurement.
{"title": "Selective deposition: binding and first reactions of HfCp(NMe₂)₃ [(cyclopentadienyl)tris(dimethylamido)hafnium] on β-Si₃N₄(0001) with 6.0 Si–H and 6.0 NH per nm²", "notation": "A star marks what is bound to the surface. Cp is cyclopentadienyl and NMe₂ is dimethylamido.", "series": [{"series": "Selective deposition: HfCp(NMe₂)₃ [(cyclopentadienyl)tris(dimethylamido)hafnium] on each surface", "what_changes": "the surface"}, {"series": "Selective deposition: each precursor on β-Si₃N₄(0001) with 6.0 Si–H and 6.0 NH per nm²", "what_changes": "the precursor"}], "method": {"slab": "The slab was cut from the bulk crystal, with five atomic planes. Its lowest layers are held at the bulk's places, and their cut bonds are capped with H. Its top was annealed with the learned potential PET-MAD-S 1.6, and r²SCAN+rVV10 then chose among several forms. For this record DFT relaxed all but the 60 held atoms of the slab's 141 (Si₄₅N₆₀H₃₆), in a periodic cell of 13.16 by 13.16 Å at 120° (1.50 nm²) that is 30 Å high.", "dft": "Plane-wave PAW DFT, with a cutoff of 510 eV (around which the plane waves fade out), the Γ point alone, Gaussian smearing of 0.01 eV and a dipole correction. Each gas is one molecule in a box, at the same cutoff. Structures were converged on r²SCAN+rVV10's own forces, to 0.03 eV/Å unless a doubt says otherwise, by our optimiser, in which a learned potential only chooses the next point. Each energy is then a single point with a search for lower electronic states, magnetic ones included. The values in HSE06-D3(BJ), optB88-vdW, rev-vdW-DF2 and ωB97M-V are such single points on r²SCAN+rVV10's structures, and not those methods' own minima or saddles.", "search_for_poses": "Poses of the whole molecule were proposed by the learned potential PET-MAD-S 1.6.0 and another learned potential, from 240 starts and by brief heating. DFT relaxed 6 of the lowest. The bound state is the lowest that stayed whole, of those and of the reactions' own starts, and a lower one may exist.", "search_for_reactions": "The sorts of reaction were chosen by rule, from the molecule's groups and the face's sites. Each was searched with the potential PET-MAD (PET-MAD-S 1.6, learned from r²SCAN without spin), with D3(BJ) added, from many docked starts at a few sites of each kind and from the lowest poses, by climbing from half-made bonds and by driving them. A second search with a learned potential proposed further paths. DFT followed the likeliest paths of the likeliest sorts, going by their tops and by how firmly their products are held. A product is its own path's, and a lower one may lie at another site. A saddle has a negative curvature in DFT, and was followed down on both sides. No barrier was searched for between the gas, the bound state and a path's own start. A lower path, or another reaction altogether, may exist.", "warnings": "The optimiser's points go through the program's interface for dynamics, which can warn of a trajectory's energy whenever the search jumps to an unrelated structure. A real change of electronic state at a given structure shows against its single point, and is then listed as a doubt.", "states": "All of these are r²SCAN+rVV10's, unless a key names another method. An atom's number is its place in the cell, and a bonded neighbour is any atom within about 1.3 times the sum of the covalent radii, which at a saddle can be a mere contact. Energies count from the surface before the step, with any arriving gas far away. An imaginary wavenumber is from DFT's curvature along a direction that the optimiser's model gave, so its size is a lower limit. A slab's gap and edges are those of the whole thin slab at its k-points, surface states and underside included, so they aren't the material's own. Where a molecule has no bound empty level, its LUMO is a state of its box. The dipole is the whole cell's, and is positive where its positive end is on top. Lists of vibrations hold the other atoms still, and so can give a smaller imaginary one. Positions are those of the molecule and the atoms that hold it, with the vacuum along +z."}, "known_errors": ["This method's transition states missed our check against measurements: r²SCAN+rVV10 put 18 of 19, mostly of small molecules on silicon and metals, lower against the gas than experiments do, and was off by 0.38 eV on average (76% of their mean size, or 3.7 decades in a rate at 250 °C), and rev-vdW-DF2 by 0.30 eV (59%). A second check judged r²SCAN+rVV10's mean errors by pass marks that we fixed beforehand. Its measurements are mostly of small molecules, and its desorptions mostly of weakly bound ones, near 200 K. The 55 free-energy barriers to desorption from metals were 22% off, mostly too high, which passes, but is no better than guessing one value for all (rev-vdW-DF2 was 30% off, mostly too low, and misses). Without Au and Ag r²SCAN+rVV10's error is 32%, which would miss. The 31 on bare oxides and graphite were 18% off, which passes (rev-vdW-DF2 was 29% off, and misses). The 20 prefactors of desorption were 1.5 decades off, mostly too high, which only just passes, but is no better than guessing one value for all. The 16 free-energy barriers to a first reaction on metals were 26% off, mostly too low, which misses (rev-vdW-DF2 was 26% off, mostly too low, and misses). The 14 free-energy barriers to a layer's decomposition on metals were 51% off, mostly too high, which misses, and is no better than guessing one value for all (rev-vdW-DF2 was 50% off, and misses). The worst was four times too high, in a perfect layer that left its fragments no free site, and 3 more layers gave no value. The 10 chances that a precursor reacts at a collision were 4.2 decades off, too high in 8, which misses, and is no better than guessing one value for all (rev-vdW-DF2 was 4.0 decades off, too high in 8, and misses). About half of those references are our estimates from the dose that saturates a face, whereas the calculation is for its best site. The 12 chances that H₂ or CH₄ reacts at a collision with a metal were 1.6 decades off, too high in 12, which passes (rev-vdW-DF2 was 1.0 decades off, too high in 10, and passes). The 43 full layers' densities were 27% off, which misses. On metals the outcome was right for 42 of 43 molecules that react on heating, and 18 of 27 that leave whole, which misses. Another 5 of its slowest cases hadn't ended. No rate was checked for a precursor of Mo, Ru or Hf, on a native oxide, or for any precursor on a layer.", "In r²SCAN+rVV10, 39 bound states moved by 0.02 eV on average (1% of the binding), and by 0.2 eV at most. The tops of 34 fastest reactions moved by 0.11 eV (11% of the barrier): four were lower by 0.1 to 0.5 eV, and three were higher, the worst by 0.8 and 1.2 eV. Once a slower reaction's top fell by 0.5 eV, which made it the fastest. Both searches share their potentials and their rules for sites, so they can miss the same path.", "Outside the rates, energies are electronic ones, extrapolated to no smearing, with no zero-point, thermal or entropy terms and no spin–orbit coupling. They hold for this slab and coverage, and the slab's size wasn't varied for this case.", "The face is one ideal slab, without steps, defects or impurities other than any that its description names, and it carries one such molecule in each cell.", "These are calculated steps on ideal slabs, and no forecast of whether or where a film grows, even where the methods agree. A rule that we built on such steps called 22 of 50 published cases of selective deposition rightly (44%), where always saying “no selectivity” gets 25."], "doubts": ["The crystal's own narrow channels run straight through the slab, to its held back."], "binding": {"value": {"quantity": "adsorption energy, which is negative where it binds. With its sign turned it's the barrier to desorption, if none lies in the way of adsorption", "eV": {"r²SCAN+rVV10": -0.77, "HSE06-D3(BJ)": -0.92, "optB88-vdW": -0.93, "rev-vdW-DF2": -0.67, "ωB97M-V": -0.91}, "agreement": "The slab's 5 methods with dispersion agree on the sign, and span 0.26 eV, or 34% of r²SCAN+rVV10's value."}, "relaxed_poses_above_the_lowest_in_r²SCAN+rVV10_eV": "0.00, 0.00, 0.00, 0.02, 0.07, 0.09. These are the relaxations' own energies, before any search for a lower magnetic state.", "held_by": "no bond or hydrogen bond, going by distances", "shortest_distances_Å": {"its H to the face's Si": 2.87}, "states": {"the surface alone": {"bonded_neighbours_Å": {"Si93": "H141 1.48, N103 1.71, N96 1.73, N78 1.73", "H124": "N100 1.01"}, "bader_charges_e": {"Si93": 3.13, "H124": 0.39}, "gap_eV": {"r²SCAN+rVV10": 4.58, "HSE06-D3(BJ)": 4.99}, "band_edges_from_the_vacuum_eV": {"r²SCAN+rVV10": {"highest_filled": -5.17, "lowest_empty": -0.59}, "HSE06-D3(BJ)": {"highest_filled": -5.73, "lowest_empty": -0.74}}, "dipole_e_Å": -0.03}, "the free molecule": {"bonded_neighbours_Å": {"Hf142": "N172 2.04, N154 2.04, N163 2.05, C146 2.51, C145 2.53, C147 2.54, C143 2.56, C144 2.56", "H166": "C162 1.10", "H175": "C171 1.09"}, "bader_charges_e": {"Hf142": 2.35, "H166": -0.03, "H175": -0.02}, "homo_lumo_gap_eV": {"r²SCAN+rVV10": 3.83, "HSE06-D3(BJ)": 4.6}}, "the bound molecule": {"bonded_neighbours_Å": {"Si93": "H141 1.48, N103 1.72, N96 1.73, N78 1.73", "H124": "N100 1.01", "Hf142": "N172 2.03, N154 2.04, N163 2.05, C146 2.51, C147 2.53, C145 2.54, C143 2.56, C144 2.57", "H166": "C162 1.11", "H175": "C171 1.09"}, "bader_charges_e": {"Si93": 3.13, "H124": 0.39, "Hf142": 2.35, "H166": -0.06, "H175": -0.03, "sum over the atoms from the gas": 0.0}, "gap_eV": {"r²SCAN+rVV10": 3.78, "HSE06-D3(BJ)": 4.38}, "dipole_e_Å": 0.04}}, "vibrations": {"method": "r²SCAN+rVV10, harmonic, with imaginary wavenumbers written as negative", "moving_atoms": "C11H23HfN3", "zero_point_energy_less_the_reactants_eV": 0.02, "wavenumbers_per_cm": [3228, 3217, 3211, 3201, 3195, 3110, 3090, 3078, 3069, 3048, 3041, 2972, 2967, 2961, 2960, 2959, 2935, 2931, 2928, 2928, 2920, 2914, 2859, 1509, 1504, 1502, 1491, 1485, 1484, 1483, 1477, 1474, 1466, 1464, 1463, 1461, 1453, 1449, 1448, 1444, 1427, 1423, 1420, 1388, 1385, 1282, 1275, 1273, 1269, 1177, 1173, 1161, 1150, 1150, 1145, 1145, 1100, 1095, 1094, 1084, 1081, 1077, 1075, 1074, 1041, 1028, 985, 968, 966, 910, 898, 862, 860, 819, 799, 790, 632, 631, 530, 527, 522, 329, 326, 317, 310, 295, 289, 283, 261, 259, 255, 242, 234, 215, 211, 201, 197, 180, 163, 124, 116, 109, 106, 97, 90, 86, 62, 58, 48, 44, 32, 29, 16, 14]}, "positions_Å": "N78 0.21 -2.41 11.53; Si93 1.12 -2.46 13.00; N96 2.20 -3.80 13.16; N100 4.61 2.50 12.95; N103 2.11 -1.05 12.96; H124 4.59 1.95 13.80; H141 0.19 -2.46 14.14; Hf142 1.72 -0.10 17.75; C143 -0.81 0.07 18.02; C144 -0.36 1.39 17.79; C145 0.16 1.45 16.48; C146 0.04 0.17 15.90; C147 -0.57 -0.68 16.85; H148 -1.26 -0.30 18.93; H149 -0.40 2.21 18.50; H150 0.62 2.32 16.02; H151 0.35 -0.11 14.90; H152 -0.79 -1.73 16.71; C153 3.40 0.44 20.13; N154 2.01 0.48 19.68; C155 1.16 0.94 20.76; H156 3.75 1.44 20.44; H157 3.52 -0.23 20.99; H158 4.06 0.09 19.34; H159 0.11 0.95 20.46; H160 1.24 0.29 21.64; H161 1.44 1.95 21.09; C162 4.36 -0.05 16.01; N163 3.36 0.66 16.77; C164 3.56 2.09 16.71; H165 4.24 -1.13 16.11; H166 4.31 0.19 14.92; H167 5.38 0.22 16.33; H168 2.87 2.61 17.38; H169 4.58 2.36 17.03; H170 3.41 2.51 15.70; C171 2.12 -2.85 16.60; N172 2.18 -2.08 17.82; C173 2.43 -2.92 18.97; H174 1.31 -3.60 16.61; H175 1.94 -2.20 15.73; H176 3.06 -3.38 16.40; H177 2.47 -2.32 19.88; H178 3.38 -3.46 18.87; H179 1.64 -3.68 19.09"}, "reactions": [{"sort": "exchange of its NMe₂ with the face's N–H", "equation": "N–H* + HfCp(NMe₂)₃ → N–Hf(C₅H₅)(NMe₂)₂* + HNMe₂", "reacting_bonds": {"where_the_path's_search_began": "at an NH bonded to two Si, with that group's own hydrogen", "bonds_to_form": ["H129–N163", "Hf142–N105"], "bonds_to_break": ["N105–H129"], "bonds_free_to_break_or_stay": ["Hf142–N163"]}, "outcome": "Two saddles were found on the path.", "values": [{"quantity": "barrier, from the bound molecule to the highest saddle", "eV": {"r²SCAN+rVV10": 1.51, "HSE06-D3(BJ)": 1.46, "optB88-vdW": 1.53, "rev-vdW-DF2": 1.58, "ωB97M-V": 1.49}, "agreement": "The slab's 5 methods with dispersion span 0.12 eV, or 8% of r²SCAN+rVV10's value."}, {"quantity": "energy of the highest saddle, from the reactants apart", "eV": {"r²SCAN+rVV10": 0.74, "HSE06-D3(BJ)": 0.55, "optB88-vdW": 0.61, "rev-vdW-DF2": 0.91, "ωB97M-V": 0.57}, "agreement": "The slab's 5 methods with dispersion agree on the sign, and span 0.36 eV, or 49% of r²SCAN+rVV10's value."}, {"quantity": "energy of the path's last minimum, from the reactants apart. It lies near or above the products apart, and no barrier between the two is known", "eV": {"r²SCAN+rVV10": 0.48, "HSE06-D3(BJ)": 0.25, "optB88-vdW": 0.3, "rev-vdW-DF2": 0.63, "ωB97M-V": 0.3}, "agreement": "The slab's 5 methods with dispersion agree on the sign, and span 0.38 eV, or 79% of r²SCAN+rVV10's value."}, {"quantity": "reaction energy with the by-product in the gas, from the reactants apart", "eV": {"r²SCAN+rVV10": 0.05, "HSE06-D3(BJ)": -0.24, "optB88-vdW": 0.03, "rev-vdW-DF2": 0.21, "ωB97M-V": -0.2}, "agreement": "The slab's 5 methods with dispersion disagree on the sign, and span 0.45 eV, about a value near zero."}], "notes": ["Where two minima follow each other on the path, the saddle between them wasn't located. They can differ in conformation or in bonding."], "states": [{"state": "the path's start", "is": "a minimum", "energy_eV": -0.62, "lengths_Å": {"H129–N163": 3.43, "Hf142–N105": 5.32, "N105–H129": 1.01, "Hf142–N163": 2.04}, "bonded_neighbours_Å": {"N105": "H129 1.01, Si92 1.72, Si69 1.72", "H129": "N105 1.01", "Hf142": "N172 2.04, N163 2.04, N154 2.06, C147 2.52, C143 2.52, C146 2.54, C144 2.55, C145 2.56", "N163": "C164 1.45, C162 1.46, Hf142 2.04"}, "bader_charges_e": {"N105": -1.99, "H129": 0.39, "Hf142": 2.35, "N163": -1.25, "sum over the atoms from the gas": 0.0}, "gap_eV": {"r²SCAN+rVV10": 3.89, "HSE06-D3(BJ)": 4.5}, "dipole_e_Å": 0.05}, {"state": "saddle 1", "is": "a saddle", "energy_eV": 0.64, "lengths_Å": {"H129–N163": 1.28, "Hf142–N105": 4.4, "N105–H129": 1.42, "Hf142–N163": 2.2}, "angles_deg": {"N105–H129–N163": 166, "Hf142–N163–H129": 121, "H129–N105–Hf142": 17, "N163–Hf142–N105": 29}, "imaginary_wavenumber_per_cm": 1189, "bonded_neighbours_Å": {"N105": "Si92 1.69, Si69 1.70", "H129": "N163 1.28", "Hf142": "N154 2.03, N172 2.04, N163 2.20, C145 2.47, C146 2.48, C144 2.50, C143 2.50, C147 2.51, C162 2.79", "N163": "H129 1.28, C164 1.48, C162 1.49, Hf142 2.20"}, "bader_charges_e": {"N105": -2.22, "H129": 0.5, "Hf142": 2.35, "N163": -1.18}, "gap_eV": {"r²SCAN+rVV10": 2.8, "HSE06-D3(BJ)": 3.72}, "dipole_e_Å": 0.97}, {"state": "intermediate 1", "is": "a minimum", "energy_eV": 0.27, "lengths_Å": {"H129–N163": 1.07, "Hf142–N105": 4.59, "N105–H129": 1.85, "Hf142–N163": 2.24}}, {"state": "intermediate 2", "is": "a minimum", "energy_eV": 0.42, "lengths_Å": {"H129–N163": 1.04, "Hf142–N105": 3.86, "N105–H129": 2.34, "Hf142–N163": 2.32}}, {"state": "saddle 2", "is": "a saddle", "energy_eV": 0.74, "lengths_Å": {"H129–N163": 1.03, "Hf142–N105": 2.74, "N105–H129": 2.72, "Hf142–N163": 2.4}, "angles_deg": {"N105–H129–N163": 113, "Hf142–N163–H129": 106, "H129–N105–Hf142": 63, "N163–Hf142–N105": 78}, "imaginary_wavenumber_per_cm": 60, "bonded_neighbours_Å": {"N105": "Si92 1.68, Si69 1.71, Hf142 2.74", "H129": "N163 1.03", "Hf142": "N154 2.01, N172 2.08, N163 2.40, N105 2.74, C145 2.38, C146 2.62, C144 2.64", "N163": "H129 1.03, C162 1.48, C164 1.48, Hf142 2.40"}, "bader_charges_e": {"N105": -2.3, "H129": 0.41, "Hf142": 2.41, "N163": -1.12}, "gap_eV": {"r²SCAN+rVV10": 3.31, "HSE06-D3(BJ)": 4.22}, "dipole_e_Å": 0.41, "other_bonds_since_the_reactants": "Hf142–C147 parted"}, {"state": "the path's end", "is": "a minimum", "energy_eV": 0.48, "lengths_Å": {"H129–N163": 1.02, "Hf142–N105": 2.4, "N105–H129": 2.92, "Hf142–N163": 2.38}, "bonded_neighbours_Å": {"N105": "Si92 1.70, Si69 1.73, Hf142 2.40", "H129": "N163 1.02", "Hf142": "N154 2.03, N172 2.08, N163 2.38, N105 2.40, C145 2.33", "N163": "H129 1.02, C162 1.48, C164 1.48, Hf142 2.38"}, "bader_charges_e": {"N105": -2.29, "H129": 0.41, "Hf142": 2.41, "N163": -1.12}, "gap_eV": {"r²SCAN+rVV10": 3.45, "HSE06-D3(BJ)": 4.29}, "dipole_e_Å": 0.12, "other_bonds_since_the_reactants": "Hf142–C143, Hf142–C146 and Hf142–C147 parted"}, {"state": "the surface after the step", "is": "a minimum", "lengths_Å": {"Hf142–N105": 2.2}, "bonded_neighbours_Å": {"N105": "Si92 1.73, Si69 1.75, Hf142 2.20", "Hf142": "N172 2.03, N154 2.06, N105 2.20, C145 2.49, C144 2.53, C146 2.53, C143 2.58, C147 2.59"}, "bader_charges_e": {"N105": -2.25, "Hf142": 2.37}, "gap_eV": {"r²SCAN+rVV10": 3.5, "HSE06-D3(BJ)": 4.38}, "band_edges_from_the_vacuum_eV": {"r²SCAN+rVV10": {"highest_filled": -4.67, "lowest_empty": -1.16}, "HSE06-D3(BJ)": {"highest_filled": -5.21, "lowest_empty": -0.83}}, "dipole_e_Å": 0.11}, {"state": "the leaving gas", "is": "a molecule of C₂H₇N", "lengths_Å": {"H129–N163": 1.01}, "bonded_neighbours_Å": {"H129": "N163 1.01", "N163": "H129 1.01, C164 1.45, C162 1.45"}, "bader_charges_e": {"H129": 0.34, "N163": -1.03}, "homo_lumo_gap_eV": {"r²SCAN+rVV10": 5.15, "HSE06-D3(BJ)": 5.6}}], "vibrations_at_its_top": {"method": "r²SCAN+rVV10, harmonic, with imaginary wavenumbers written as negative", "moving_atoms": "C11H24HfN4", "zero_point_energy_less_the_reactants_eV": 0.2, "wavenumbers_per_cm": [3355, 3238, 3228, 3200, 3194, 3185, 3171, 3167, 3165, 3152, 3132, 3113, 3102, 3093, 3033, 3017, 3009, 2981, 2957, 2945, 2941, 2934, 2916, 2907, 1521, 1514, 1509, 1505, 1502, 1494, 1491, 1485, 1479, 1477, 1476, 1475, 1464, 1456, 1452, 1444, 1442, 1424, 1422, 1418, 1408, 1405, 1382, 1297, 1272, 1270, 1260, 1230, 1155, 1146, 1145, 1142, 1139, 1116, 1114, 1099, 1085, 1083, 1070, 1068, 1052, 1049, 1040, 1032, 1012, 977, 958, 920, 917, 908, 906, 860, 857, 829, 791, 782, 628, 624, 570, 553, 543, 476, 445, 434, 397, 368, 364, 349, 346, 343, 320, 311, 290, 266, 251, 250, 227, 210, 198, 187, 179, 170, 158, 150, 137, 129, 112, 111, 103, 73, 68, 59, 55, 40, 33, -91]}, "positions_Å": {"saddle 2": "Si69 9.21 3.56 11.69; Si92 7.75 1.42 13.00; N105 8.69 2.81 13.14; H129 6.56 3.87 14.45; Hf142 8.88 3.01 15.87; C143 11.57 3.42 17.23; C144 11.53 2.95 15.91; C145 10.93 3.95 15.10; C146 10.56 5.02 15.96; C147 11.01 4.70 17.26; H148 11.95 2.87 18.08; H149 11.94 2.02 15.54; H150 10.79 3.90 14.03; H151 10.10 5.95 15.66; H152 10.87 5.31 18.14; C153 7.74 0.36 16.39; N154 9.02 1.03 16.20; C155 10.06 0.06 16.45; H156 7.54 -0.36 15.59; H157 7.72 -0.18 17.35; H158 6.91 1.07 16.42; H159 11.05 0.49 16.35; H160 9.96 -0.35 17.47; H161 9.97 -0.79 15.76; C162 5.57 3.05 16.04; N163 6.68 3.85 15.47; C164 6.48 5.24 15.97; H165 5.77 2.90 17.10; H166 4.62 3.57 15.92; H167 5.52 2.09 15.54; H168 6.37 5.20 17.05; H169 7.32 5.88 15.72; H170 5.56 5.65 15.55; C171 8.24 4.64 18.48; N172 8.34 3.35 17.84; C173 8.34 2.36 18.90; H174 9.02 4.75 19.25; H175 8.37 5.47 17.78; H176 7.28 4.78 19.00; H177 8.46 1.35 18.52; H178 7.40 2.39 19.49; H179 9.16 2.55 19.61", "the surface after the step": "Si69 9.23 3.57 11.67; Si92 7.72 1.38 13.00; N105 8.73 2.77 13.14; Hf142 9.02 2.98 15.32; C143 10.74 3.14 17.24; C144 11.44 2.90 16.04; C145 11.27 4.03 15.20; C146 10.48 4.97 15.90; C147 10.15 4.41 17.15; H148 10.65 2.45 18.07; H149 12.03 2.03 15.81; H150 11.63 4.12 14.19; H151 10.14 5.93 15.53; H152 9.52 4.88 17.90; C153 7.50 0.52 16.45; N154 8.80 1.08 16.11; C155 9.80 0.09 16.42; H156 7.29 -0.37 15.83; H157 7.49 0.18 17.50; H158 6.70 1.24 16.31; H159 10.81 0.45 16.27; H160 9.71 -0.25 17.46; H161 9.67 -0.81 15.79; C171 6.18 4.10 15.54; N172 7.33 3.60 16.25; C173 7.10 3.59 17.67; H174 5.95 5.14 15.81; H175 6.33 4.05 14.46; H176 5.29 3.50 15.78; H177 7.91 3.08 18.20; H178 6.17 3.06 17.91; H179 7.00 4.61 18.09"}}, {"sort": "a swap of its NMe₂ for the hydrogen of the face's Si–H", "equation": "Si–H* + HfCp(NMe₂)₃ → Si–NMe₂* + HfH(C₅H₅)(NMe₂)₂", "reacting_bonds": {"where_the_path's_search_began": "at a SiH bonded to three N", "bonds_to_form": ["Si91–N163", "Hf142–H139"], "bonds_to_break": ["Si91–H139"], "bonds_free_to_break_or_stay": ["Hf142–N163"]}, "outcome": "One saddle was found on the path.", "values": [{"quantity": "barrier, from the bound molecule to the highest saddle", "eV": {"r²SCAN+rVV10": 1.67, "HSE06-D3(BJ)": 1.63, "optB88-vdW": 1.77, "rev-vdW-DF2": 1.72, "ωB97M-V": 1.58}, "agreement": "The slab's 5 methods with dispersion span 0.19 eV, or 11% of r²SCAN+rVV10's value."}, {"quantity": "energy of the highest saddle, from the reactants apart", "eV": {"r²SCAN+rVV10": 0.9, "HSE06-D3(BJ)": 0.72, "optB88-vdW": 0.84, "rev-vdW-DF2": 1.05, "ωB97M-V": 0.67}, "agreement": "The slab's 5 methods with dispersion agree on the sign, and span 0.38 eV, or 42% of r²SCAN+rVV10's value."}, {"quantity": "reaction energy with all the products on the surface, from the reactants apart", "eV": {"r²SCAN+rVV10": -0.64, "HSE06-D3(BJ)": -0.89, "optB88-vdW": -0.77, "rev-vdW-DF2": -0.48, "ωB97M-V": -0.93}, "agreement": "The slab's 5 methods with dispersion agree on the sign, and span 0.45 eV, or 70% of r²SCAN+rVV10's value."}, {"quantity": "reaction energy with the by-product in the gas, from the reactants apart", "eV": {"r²SCAN+rVV10": 0.19, "HSE06-D3(BJ)": 0.12, "optB88-vdW": 0.25, "rev-vdW-DF2": 0.27, "ωB97M-V": 0.06}, "agreement": "The slab's 5 methods with dispersion agree on the sign, and span 0.21 eV, or 111% of r²SCAN+rVV10's value."}, {"quantity": "desorption energy of the by-product, which includes the surface's relaxation afterwards, with no barrier searched for", "eV": {"r²SCAN+rVV10": 0.83, "HSE06-D3(BJ)": 1.01, "optB88-vdW": 1.02, "rev-vdW-DF2": 0.76, "ωB97M-V": 0.98}, "agreement": "The slab's 5 methods with dispersion agree on the sign, and span 0.26 eV, or 31% of r²SCAN+rVV10's value."}], "states": [{"state": "the saddle", "is": "a saddle", "energy_eV": 0.9, "lengths_Å": {"Si91–N163": 1.93, "Hf142–H139": 2.12, "Si91–H139": 2.11, "Hf142–N163": 2.28}, "angles_deg": {"H139–Si91–N163": 66, "Hf142–N163–Si91": 114, "Si91–H139–Hf142": 113, "N163–Hf142–H139": 60}, "imaginary_wavenumber_per_cm": 238, "bonded_neighbours_Å": {"Si91": "N104 1.72, N94 1.74, N76 1.81, N163 1.93", "H139": "Hf142 2.12", "Hf142": "N154 2.07, N172 2.07, N163 2.28, H139 2.12, C143 2.49, C147 2.49, C144 2.51, C146 2.53, C145 2.54, C162 2.87", "N163": "C164 1.48, C162 1.48, Si91 1.93, Hf142 2.28"}, "bader_charges_e": {"Si91": 3.09, "H139": -0.58, "Hf142": 2.34, "N163": -1.4}, "gap_eV": {"r²SCAN+rVV10": 3.53, "HSE06-D3(BJ)": 4.44}, "dipole_e_Å": 0.26}, {"state": "the path's end", "is": "a minimum", "energy_eV": -0.64, "lengths_Å": {"Si91–N163": 1.72, "Hf142–H139": 1.87, "Si91–H139": 4.74, "Hf142–N163": 4.76}, "bonded_neighbours_Å": {"Si91": "N104 1.71, N163 1.72, N94 1.73, N76 1.75", "H139": "Hf142 1.87", "Hf142": "H139 1.87, N172 2.01, N154 2.02, C143 2.47, C147 2.48, C144 2.51, C146 2.56, C145 2.56, C173 2.85", "N163": "C164 1.45, C162 1.45, Si91 1.72"}, "bader_charges_e": {"Si91": 3.22, "H139": -0.57, "Hf142": 2.26, "N163": -1.54}, "gap_eV": {"r²SCAN+rVV10": 3.67, "HSE06-D3(BJ)": 4.55}, "dipole_e_Å": 0.34}, {"state": "the surface after the step", "is": "a minimum", "lengths_Å": {"Si91–N163": 1.72}, "bonded_neighbours_Å": {"Si91": "N104 1.71, N163 1.72, N94 1.73, N76 1.75", "N163": "C164 1.45, C162 1.45, Si91 1.72"}, "bader_charges_e": {"Si91": 3.22, "N163": -1.54}, "gap_eV": {"r²SCAN+rVV10": 4.5, "HSE06-D3(BJ)": 4.93}, "band_edges_from_the_vacuum_eV": {"r²SCAN+rVV10": {"highest_filled": -5.04, "lowest_empty": -0.54}, "HSE06-D3(BJ)": {"highest_filled": -5.61, "lowest_empty": -0.68}}, "dipole_e_Å": 0.08}]}, {"sort": "exchange of its NMe₂ with the face's Si–H", "equation": "Si–H* + HfCp(NMe₂)₃ → Si–Hf(C₅H₅)(NMe₂)₂* + HNMe₂", "reacting_bonds": {"where_the_path's_search_began": "at a SiH bonded to three N, with that group's own hydrogen", "bonds_to_form": ["H136–N163", "Hf142–Si88"], "bonds_to_break": ["Si88–H136"], "bonds_free_to_break_or_stay": ["Hf142–N163"]}, "outcome": "One saddle was found on the path.", "doubts": ["Some of these results are doubtful; see the notes after them."], "values": [{"quantity": "barrier, from the bound molecule to the highest saddle", "eV": {"r²SCAN+rVV10": 1.97, "HSE06-D3(BJ)": 1.92, "optB88-vdW": 1.9, "rev-vdW-DF2": 1.83, "ωB97M-V": 2.0}, "agreement": "The slab's 5 methods with dispersion span 0.17 eV, or 9% of r²SCAN+rVV10's value."}, {"quantity": "energy of the highest saddle, from the reactants apart", "eV": {"r²SCAN+rVV10": 1.19, "HSE06-D3(BJ)": 1.0, "optB88-vdW": 0.97, "rev-vdW-DF2": 1.16, "ωB97M-V": 1.09}, "agreement": "The slab's 5 methods with dispersion agree on the sign, and span 0.22 eV, or 18% of r²SCAN+rVV10's value."}, {"quantity": "energy of the path's last minimum, from the reactants apart. It lies near or above the products apart, and no barrier between the two is known", "eV": {"r²SCAN+rVV10": 0.87, "HSE06-D3(BJ)": 0.61, "optB88-vdW": 0.72, "rev-vdW-DF2": 0.93, "ωB97M-V": 0.65}, "agreement": "The slab's 5 methods with dispersion agree on the sign, and span 0.32 eV, or 37% of r²SCAN+rVV10's value."}, {"quantity": "reaction energy with the by-product in the gas, from the reactants apart", "eV": {"r²SCAN+rVV10": 0.88, "HSE06-D3(BJ)": 0.47, "optB88-vdW": 0.71, "rev-vdW-DF2": 0.86, "ωB97M-V": 0.69}, "agreement": "The slab's 5 methods with dispersion agree on the sign, and span 0.41 eV, or 47% of r²SCAN+rVV10's value."}], "notes": ["Where two minima follow each other on the path, the saddle between them wasn't located. They can differ in conformation or in bonding."], "states": [{"state": "the saddle", "is": "a saddle", "energy_eV": 1.19, "lengths_Å": {"H136–N163": 1.12, "Hf142–Si88": 4.26, "Si88–H136": 2.25, "Hf142–N163": 2.26}, "angles_deg": {"Si88–H136–N163": 162, "Hf142–N163–H136": 98, "H136–Si88–Hf142": 33, "N163–Hf142–Si88": 51}, "imaginary_wavenumber_per_cm": 35, "bonded_neighbours_Å": {"Si88": "N100 1.77, N94 1.81, N82 1.81", "H136": "N163 1.12", "Hf142": "N154 2.00, N172 2.03, N163 2.26, C147 2.47, C146 2.48, C143 2.49, C145 2.51, C144 2.53, C153 2.80", "N163": "H136 1.12, C164 1.48, C162 1.48, Hf142 2.26"}, "bader_charges_e": {"Si88": 1.88, "H136": 0.36, "Hf142": 2.33, "N163": -1.21}, "gap_eV": {"r²SCAN+rVV10": 1.65, "HSE06-D3(BJ)": 2.34}, "dipole_e_Å": 1.08}, {"state": "the path's end", "is": "a minimum", "energy_eV": 0.87, "lengths_Å": {"H136–N163": 1.03, "Hf142–Si88": 3.33, "Si88–H136": 2.93, "Hf142–N163": 2.38}, "bonded_neighbours_Å": {"Si88": "N100 1.77, N94 1.79, N82 1.83, Hf142 3.33", "H136": "N163 1.03", "Hf142": "N154 2.00, N172 2.11, N163 2.38, C146 2.49, C145 2.50, C144 2.51, C147 2.51, C143 2.52, C153 2.70, Si88 3.33", "N163": "H136 1.03, C164 1.47, C162 1.48, Hf142 2.38"}, "bader_charges_e": {"Si88": 1.84, "H136": 0.42, "Hf142": 2.27, "N163": -1.15}, "gap_eV": {"r²SCAN+rVV10": 2.59, "HSE06-D3(BJ)": 3.3}, "dipole_e_Å": 0.36}, {"state": "the surface after the step", "is": "a minimum", "lengths_Å": {"Hf142–Si88": 2.83}, "bonded_neighbours_Å": {"Si88": "N100 1.74, N94 1.78, N82 1.79, Hf142 2.83", "Hf142": "N154 2.02, N172 2.04, C143 2.50, C147 2.50, C145 2.52, C144 2.52, C146 2.52, Si88 2.83"}, "bader_charges_e": {"Si88": 1.95, "Hf142": 2.15}, "gap_eV": {"r²SCAN+rVV10": 3.15, "HSE06-D3(BJ)": 3.94}, "band_edges_from_the_vacuum_eV": {"r²SCAN+rVV10": {"highest_filled": -4.36, "lowest_empty": -1.21}, "HSE06-D3(BJ)": {"highest_filled": -4.82, "lowest_empty": -0.87}}, "dipole_e_Å": 0.45}], "notes_on_the_results": {"doubts": ["Another proposed path, which might be lower, came to nothing in DFT. The path has a hump, at which no saddle was found."]}}], "other_sorts_that_were_searched": [{"sort": "exchange of its C₅H₅ with the face's N–H", "equation": "N–H* + HfCp(NMe₂)₃ → N–Hf(NMe₂)₃* + CpH", "outcome": "The potential ranked it behind those above, so DFT didn't follow it."}, {"sort": "exchange of its C₅H₅ with the face's Si–H", "equation": "Si–H* + HfCp(NMe₂)₃ → Si–Hf(NMe₂)₃* + CpH", "outcome": "The potential ranked it behind those above, so DFT didn't follow it."}], "rates": {"about": "Rates are by transition-state theory, from each named method's energies on r²SCAN+rVV10's structures, with a value for each temperature. The spread is the range of the methods' logarithms. rev-vdW-DF2 and optB88-vdW are close kin, so their agreement shows little. Gases are ideal, with their translation, rigid rotation, symmetry number and spin. Calculated vibrations are r²SCAN+rVV10's harmonic ones, of the whole molecule and of the surface's light atoms that it engages. A small imaginary one counts as real, and any under 50 cm⁻¹ is raised to that. Estimated vibrations come from a rule of ours, which turns a gas's rigid motions into soft vibrations and is fitted to calculated ones, so their prefactors are only typical ones. On 919 calculated states, most of them outside that fit, it misses the free energy's thermal part by 12% on average (about 13-fold in a rate at 280 °C), and by far more with bulky ligands, so it's shifted to match a like calculated state where there is one. Every site is taken to cover 0.2 nm², to match the calculated one, to ignore its neighbours and to trap each molecule that strikes it while it's empty. Desorption follows from that by detailed balance. “At once” marks a constant over kT/h, about 10¹³ s⁻¹, where this theory fails and no spread is given. A reaction's rate is how fast an unreacted site is converted for good, if that were its only reaction. A product can fall back until its by-product leaves, or until a further step uses it up, which is assumed to take a second. Only the time that a site spends unreacted is counted, so a rate can exceed that step's. The rate includes the wait for a molecule, so it can't exceed the collisions, and methods that all reach that limit may still differ on the barrier. Tunnelling, other conformers and a weakly bound molecule's free gliding are left out, so the spread isn't the whole error. These are single steps on an ideal face, and not rates of growth.", "celsius": [150, 250, 350, 450], "gas_pressure_Pa": 10, "log10_collisions_with_a_site_per_second": [4.1, 4.1, 4.0, 4.0], "the_whole_molecule": {"vibrations": "calculated", "entropy_of_adsorption_J_per_mol_K_at_250_C_and_1_bar": -207, "desorption": {"log10_prefactor_per_second_at_250_C": 18.7, "arrhenius_activation_energy_eV_at_250_C": {"r²SCAN+rVV10": 0.67, "optB88-vdW": 0.82, "HSE06-D3(BJ)": 0.81, "ωB97M-V": 0.81}, "log10_rate_constant_per_second": {"r²SCAN+rVV10": [10.7, 12.2, "at once", "at once"], "rev-vdW-DF2": [11.9, "at once", "at once", "at once"], "optB88-vdW": [8.8, 10.7, 12.0, 12.9], "HSE06-D3(BJ)": [9.0, 10.8, 12.1, 13.0], "ωB97M-V": [9.0, 10.9, 12.1, 13.0], "spread": [3.1, null, null, null]}}, "log10_share_of_sites_taken_if_it_did_not_react": {"r²SCAN+rVV10": [-6.6, -8.2, -9.2, -10.0], "rev-vdW-DF2": [-7.8, -9.1, -10.0, -10.7], "optB88-vdW": [-4.7, -6.7, -8.0, -8.9], "HSE06-D3(BJ)": [-4.9, -6.8, -8.1, -9.0], "ωB97M-V": [-4.9, -6.8, -8.1, -9.0], "spread": [3.1, 2.4, 2.0, 1.8]}}, "reactions": [{"equation": "N–H* + HfCp(NMe₂)₃ → N–Hf(C₅H₅)(NMe₂)₂* + HNMe₂", "vibrations": "calculated", "over_its_transition_state_from_the_bound_molecule": {"log10_prefactor_per_second_at_250_C": 9.3, "arrhenius_activation_energy_eV_at_250_C": {"r²SCAN+rVV10": 1.62, "rev-vdW-DF2": 1.69, "optB88-vdW": 1.64, "HSE06-D3(BJ)": 1.57, "ωB97M-V": 1.6}, "log10_rate_constant_per_second": {"r²SCAN+rVV10": [-10.0, -6.3, -3.8, -2.0], "rev-vdW-DF2": [-10.9, -7.0, -4.4, -2.5], "optB88-vdW": [-10.3, -6.5, -4.0, -2.2], "HSE06-D3(BJ)": [-9.4, -5.8, -3.4, -1.7], "ωB97M-V": [-9.7, -6.1, -3.6, -1.8], "spread": [1.5, 1.2, 1.0, 0.8]}}, "log10_reverse_rate_constant_per_second": {"r²SCAN+rVV10": [9.0, 9.6, 10.0, 10.3], "rev-vdW-DF2": [8.7, 9.4, 9.8, 10.2], "optB88-vdW": [8.4, 9.2, 9.7, 10.0], "HSE06-D3(BJ)": [8.5, 9.2, 9.7, 10.0], "ωB97M-V": [8.8, 9.5, 9.9, 10.2], "spread": [0.6, 0.4, 0.3, 0.3]}, "log10_chance_that_a_colliding_molecule_reacts_before_it_leaves": {"r²SCAN+rVV10": [-20.7, -18.5, -17.0, -16.0], "rev-vdW-DF2": [-22.8, -20.2, -18.5, -17.2], "optB88-vdW": [-19.1, -17.2, -16.0, -15.0], "HSE06-D3(BJ)": [-18.4, -16.7, -15.5, -14.6], "ωB97M-V": [-18.7, -16.9, -15.7, -14.8], "spread": [4.4, 3.5, 3.0, 2.6]}, "log10_rate_per_site_per_second_if_it_were_the_only_reaction": {"r²SCAN+rVV10": [-16.5, -14.4, -13.0, -11.9], "rev-vdW-DF2": [-18.6, -16.1, -14.4, -13.2], "optB88-vdW": [-15.0, -13.2, -11.9, -11.0], "HSE06-D3(BJ)": [-14.2, -12.6, -11.4, -10.6], "ωB97M-V": [-14.6, -12.9, -11.7, -10.8], "spread": [4.4, 3.5, 3.0, 2.6]}}, {"equation": "Si–H* + HfCp(NMe₂)₃ → Si–NMe₂* + HfH(C₅H₅)(NMe₂)₂", "vibrations": "calculated and estimated", "over_its_transition_state_from_the_bound_molecule": {"log10_prefactor_per_second_at_250_C": 9.0, "log10_rate_constant_per_second": {"r²SCAN+rVV10": [-10.8, -7.0, -4.5, -2.6], "rev-vdW-DF2": [-11.4, -7.5, -4.9, -3.0], "optB88-vdW": [-12.0, -8.0, -5.3, -3.3], "HSE06-D3(BJ)": [-10.4, -6.7, -4.2, -2.4], "ωB97M-V": [-9.8, -6.2, -3.7, -2.0], "spread": [2.2, 1.8, 1.6, 1.3]}}, "log10_rate_per_site_per_second_if_it_were_the_only_reaction": {"r²SCAN+rVV10": [-17.4, -15.2, -13.7, -12.6], "rev-vdW-DF2": [-19.2, -16.7, -14.9, -13.6], "optB88-vdW": [-16.7, -14.7, -13.2, -12.2], "HSE06-D3(BJ)": [-15.3, -13.5, -12.2, -11.3], "ωB97M-V": [-14.7, -13.0, -11.8, -11.0], "spread": [4.5, 3.7, 3.1, 2.6]}}, {"equation": "Si–H* + HfCp(NMe₂)₃ → Si–Hf(C₅H₅)(NMe₂)₂* + HNMe₂", "vibrations": "calculated and estimated", "over_its_transition_state_from_the_bound_molecule": {"log10_prefactor_per_second_at_250_C": 9.3, "log10_rate_constant_per_second": {"r²SCAN+rVV10": [-15.4, -10.7, -7.5, -5.2], "rev-vdW-DF2": [-13.8, -9.4, -6.4, -4.2], "optB88-vdW": [-14.6, -10.0, -6.9, -4.7], "HSE06-D3(BJ)": [-14.8, -10.2, -7.1, -4.8], "ωB97M-V": [-15.9, -11.1, -7.8, -5.4], "spread": [2.1, 1.7, 1.4, 1.2]}}, "log10_rate_per_site_per_second_if_it_were_the_only_reaction": {"r²SCAN+rVV10": [-22.0, -18.8, -16.7, -15.1], "rev-vdW-DF2": [-21.6, -18.5, -16.4, -14.9], "optB88-vdW": [-19.3, -16.7, -14.9, -13.6], "HSE06-D3(BJ)": [-19.7, -17.0, -15.1, -13.8], "ωB97M-V": [-20.8, -17.9, -15.9, -14.4], "spread": [2.7, 2.1, 1.8, 1.5]}}]}, "run_times": ["placing of the adsorbate's starts, by geometry alone: 10 s on 4 vCPUs (Intel Xeon).", "relaxations with a learned potential, and not DFT, 2 runs (179 atoms): 2 to 56 s each on one shared H100.", "anneals by molecular dynamics, and relaxations with a learned potential, and not DFT, 4 runs (149 to 179 atoms): 41 to 91 s each on one shared H100.", "search for poses with the learned potential PET-MAD-S 1.6.0 and D3 (179 atoms): 2,194 s on 16 vCPUs (AMD EPYC).", "r²SCAN+rVV10 relaxation, with the learned potential PET-MAD choosing the steps, 14 runs (141 to 179 atoms): 29 to 494 s each on 16 vCPUs (AMD EPYC, Intel Xeon).", "r²SCAN+rVV10 single point, with a search for lower electronic states, 22 runs (141 to 179 atoms): 77 to 820 s each on 16 vCPUs (AMD EPYC, Intel Xeon).", "r²SCAN+rVV10 relaxation of a molecule in the DFT code, with the learned potential PET-MAD choosing the steps, 2 runs (30 to 38 atoms): 45 to 99 s each on 16 vCPUs (AMD EPYC).", "r²SCAN+rVV10 single point of a molecule in the DFT code, with a search for lower electronic states, 2 runs (30 to 38 atoms): 65 to 120 s each on 16 vCPUs (AMD EPYC, Intel Xeon).", "search for the step's paths with the learned potential PET-MAD and D3(BJ), 5 runs (179 atoms): 4,836 to 12,370 s each on 16 vCPUs (AMD EPYC, Intel Xeon).", "first guesses at the step's saddles with the learned potential PET-MAD and D3(BJ), 5 runs (179 atoms): 821 to 1,180 s each on 16 vCPUs (AMD EPYC).", "searches for saddles and their ends with a learned potential, and not DFT, 15 runs (179 atoms): 25 to 488 s each on one shared H100.", "turning groups about their bonds, with no energies, 5 runs: 5 to 6 s each on 4 vCPUs (AMD EPYC).", "checks of the proposed structures with the learned potential PET-MAD and D3(BJ), 5 runs (179 atoms): 368 to 618 s each on 8 vCPUs (AMD EPYC, Intel Xeon).", "r²SCAN+rVV10 search for saddles and their ends in the DFT code, with the learned potential PET-MAD choosing the steps, 3 runs (179 atoms): 788 to 3,995 s each on 32 vCPUs (AMD EPYC, Intel Xeon).", "r²SCAN+rVV10 relaxation of a molecule in the DFT code, with the learned potential PET-MAD choosing the steps, 2 runs (10 atoms): 48 to 202 s each on 8 vCPUs (Intel Xeon).", "r²SCAN+rVV10 single point of a molecule in the DFT code, with a search for lower electronic states, 2 runs (10 atoms): 74 to 124 s each on 8 vCPUs (Intel Xeon).", "rev-vdW-DF2 single point of a molecule in the DFT code, with a search for lower electronic states, 2 runs (30 to 38 atoms): 29 to 35 s each on 16 vCPUs (AMD EPYC).", "optB88-vdW single point of a molecule in the DFT code, with a search for lower electronic states, 2 runs (30 to 38 atoms): 25 to 27 s each on 16 vCPUs (AMD EPYC).", "HSE06-D3(BJ) single point of a molecule in the DFT code, with a search for lower electronic states (38 atoms): 13 s on one H200.", "ωB97M-V single point of a molecule in the DFT code, with a search for lower electronic states (38 atoms): 21 s on one H200.", "rev-vdW-DF2 single point of a molecule in the DFT code, with a search for lower electronic states, 2 runs (10 atoms): 55 to 99 s each on 8 vCPUs (Intel Xeon).", "optB88-vdW single point of a molecule in the DFT code, with a search for lower electronic states, 2 runs (10 atoms): 55 to 101 s each on 8 vCPUs (Intel Xeon).", "HSE06-D3(BJ) single point of a molecule in the DFT code, with a search for lower electronic states, 2 runs (10 atoms): 67 to 139 s each on 8 vCPUs (Intel Xeon).", "ωB97M-V single point of a molecule in the DFT code, with a search for lower electronic states, 2 runs (10 atoms): 166 to 311 s each on 8 vCPUs (Intel Xeon).", "rev-vdW-DF2 single point, with a search for lower electronic states, 2 runs (141 to 179 atoms): 86 to 105 s each on 16 vCPUs (AMD EPYC, Intel Xeon).", "optB88-vdW single point, with a search for lower electronic states, 2 runs (141 to 179 atoms): 61 to 127 s each on 16 vCPUs (Intel Xeon).", "HSE06-D3(BJ) single point, with a search for lower electronic states, 2 runs (141 to 179 atoms): 206 to 506 s each on 16 vCPUs (Intel Xeon).", "ωB97M-V single point, with a search for lower electronic states, 2 runs (141 to 179 atoms): 958 to 1,465 s each on 16 vCPUs (Intel Xeon).", "rev-vdW-DF2 single points on 5 structures in the DFT code, with a search for lower electronic states (179 atoms): 613 s on 16 vCPUs (Intel Xeon).", "optB88-vdW single points on 5 structures in the DFT code, with a search for lower electronic states (179 atoms): 698 s on 16 vCPUs (Intel Xeon).", "HSE06-D3(BJ) single points on 5 structures in the DFT code, with a search for lower electronic states (179 atoms): 1,664 s on 16 vCPUs (AMD EPYC).", "ωB97M-V single points on 5 structures in the DFT code, with a search for lower electronic states (179 atoms): 10,074 s on 16 vCPUs (Intel Xeon).", "HSE06-D3(BJ) single point of a molecule in the DFT code, with a search for lower electronic states (30 atoms): 195 s on 16 vCPUs (Intel Xeon).", "ωB97M-V single point of a molecule in the DFT code, with a search for lower electronic states (30 atoms): 536 s on 16 vCPUs (Intel Xeon).", "rev-vdW-DF2 single points on 4 structures in the DFT code, with a search for lower electronic states, 2 runs (179 atoms): 252 to 410 s each on 16 vCPUs (Intel Xeon).", "optB88-vdW single points on 4 structures in the DFT code, with a search for lower electronic states, 2 runs (179 atoms): 609 to 632 s each on 16 vCPUs (Intel Xeon).", "HSE06-D3(BJ) single points on 4 structures in the DFT code, with a search for lower electronic states, 2 runs (179 atoms): 1,311 to 2,296 s each on 16 vCPUs (Intel Xeon).", "ωB97M-V single points on 4 structures in the DFT code, with a search for lower electronic states, 2 runs (179 atoms): 4,241 to 10,325 s each on 16 vCPUs (Intel Xeon).", "r²SCAN+rVV10 force constants by finite differences in the DFT code, 19 runs (38 to 179 atoms): 224 to 3,275 s each on 16 vCPUs (AMD EPYC, Intel Xeon).", "r²SCAN+rVV10 force constants by finite differences in the DFT code (10 atoms): 269 s on 8 vCPUs (Intel Xeon)."]}